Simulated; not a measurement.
{"formula": "Pt2PdIn", "space_group": "P2_1/m", "property": "orbital make-up of the electronic states", "method": {"name": "r²SCAN, with Löwdin's projections of the states", "program": "our DFT code", "known_error": "In our tests on 61 crystals, our DFT code and VASP agreed within 0.05 eV on a centre and 1 point on a share nine times in ten, but another choice of orbitals often changes a share by 10 to 60% of itself, and typically moves a centre by 0.1 eV, or by 0.3 for an early metal's d and 0.7 for a metal's p."}, "notes": ["Our DFT code projects the states on free atoms' orbitals, made orthogonal by Löwdin's method, and our own script averages over energy, so counts and shares are approximate.", "A shell's centre is the mean energy of the middle 80% of its filled states, over all its element's atoms, and its marks are the means around their 10% and 90% points. Its count includes its share of the bonds, so a formally empty shell has one too.", "Energies are from the Fermi level, and states are counted down to −12 eV, or −17 for In 5s and In 5p. A shell may have gaps between its marks, so its centre is a mean and needn't be a level. Weight in a distant band can pull a mark far out, and the centre too.", "Densities of states are of both spins, and are converged to about 5%, except beside narrow peaks and in dips. Those at the Fermi level are averaged over about 0.1 eV, so beside a steep edge they take in its tail.", "The rest of the states lies in shells that aren't named, such as most elements' outer s, or in no orbital, as between the atoms. Most metals' empty p shells aren't projected on, so their neighbours' counts and shares take in part of that weight.", "These states are calculated without spin–orbit coupling, which would split In 5p and Pt 5d."], "caution": "The crystal's structure or ground state is in some doubt; see the notes after the results.", "structure": {"cell": {"a": 5.588, "b": 4.126, "c": 5.652, "beta": 95.02}, "sites": [["Pt", "2e", 0.1173, 0.25, 0.3822], ["Pt", "2e", 0.6209, 0.25, 0.3564], ["Pd", "2e", 0.1428, 0.25, 0.8778], ["In", "2e", 0.6535, 0.25, 0.8515]], "relaxed_in": "r²SCAN", "starting_structure": "a calculated one from the Alexandria database"}, "values": {"filled_shells": {"Pt 5d": {"electrons_per_atom": 9.0, "centre_eV": -2.95, "lower_mark_eV": -5.3, "upper_mark_eV": -0.7}, "Pd 4d": {"electrons_per_atom": 9.3, "centre_eV": -2.87, "lower_mark_eV": -4.9, "upper_mark_eV": -1.0}, "In 5s": {"electrons_per_atom": 1.1, "centre_eV": -6.73, "lower_mark_eV": -9.0, "upper_mark_eV": -2.0}, "In 5p": {"electrons_per_atom": 2.1, "centre_eV": -4.25, "lower_mark_eV": -7.3, "upper_mark_eV": -1.3}}, "states_at_the_fermi_level_per_eV_per_atom": 0.38, "mean_states_per_eV_per_atom_in_ranges_from_the_fermi_level": {"−1.5 to 0 eV": 1.03, "−0.3 to 0 eV": 0.54, "0 to 0.3 eV": 0.39, "0 to 1.5 eV": 0.34}, "shares_at_the_fermi_level_percent": {"Pt 5d": 55, "Pd 4d": 19, "In 5p": 10, "In 5s": 6, "the rest": 11}, "states_at_the_fermi_level_per_eV_per_atom_of_its_element": {"Pt 5d": 0.42, "Pd 4d": 0.29, "In 5s": 0.085, "In 5p": 0.15}}, "ground_state": {"method": "r²SCAN", "program": "our DFT code", "energy_above_hull_meV_per_atom": 50, "magnetic_order": "none"}, "notes_on_the_results": {"notes": ["Within 1.5 eV of the Fermi level the density of states, per eV and atom and averaged over about 0.1 eV, is highest (1.56) at −0.85 eV. It stays above half of that from −1.08 to −0.33 eV. Within 1.5 eV of the Fermi level it is lowest (0.30) at +0.55 eV.", "The remaining notes are on the crystal's structure and ground state.", "Another structure of this formula, one from Alexandria in space group P4/mmm, lies 45 meV per atom below the crystal."]}, "run_times": {"this_property": ["Our DFT code, r²SCAN single point with density of states (8 atoms, 441 k-points, 2,304-point k-mesh for the density of states): 61 s on 16 vCPUs (Intel Xeon)."]}}